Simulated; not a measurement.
{"formula": "La2Au7Al12", "space_group": "P-3", "property": "relaxed structure and formation energy", "method": {"name": "r²SCAN", "program": "our DFT code", "known_error": "On alloys and other crystals with few anions or none in our tests, it missed measured formation enthalpies by 0.05 eV per atom and volumes by 1.5% on average. Its competing phases and elements may have used any of our builds. Put on one zero, their energies agreed within 0.13 meV per atom in nine of ten, but about one magnetic run in fifty ended in another state."}, "notes": ["A learned potential took the relaxation's first steps, and DFT finished it. No distortion of lower symmetry was looked for, except any that an order of spins or orbitals brings, so the crystal may be unstable against one.", "The values with spin–orbit coupling rest on a further run, with no atom moved. All the others leave it out. In our tests on six compounds, our DFT code and VASP differed by 0.01 eV per atom on average in the coupling's effect on the formation energy.", "The hull is built from a list of measured and predicted phases of these elements, in the same method. Most of those were relaxed by a learned potential and then loosely by DFT, which in a few left the potential's cell as it was.", "In our tests the cohesive energies of 22 transition metals missed by 0.4 eV per atom on average, and a compound carries its elements' errors in proportion.", "The states at the Fermi level are averaged over about 0.1 eV.", "A label such as Au1 counts that element's sites, in the structure's order.", "The formation energy is relative to double hcp La, fcc Au and fcc Al.", "Our list of phases has no other structure of this formula, so none was compared."], "structure": {"cell": {"a": 10.456, "c": 4.172}, "sites": [["La", "2d", "1/3", "2/3", 0.2376], ["Au", "1a", 0, 0, 0], ["Au", "6g", 0.1109, 0.4069, 0.7342], ["Al", "6g", 0.0552, 0.623, 0.7531], ["Al", "6g", 0.1199, 0.8529, 0.2336]], "relaxed_in": "r²SCAN", "before_relaxation": {"source": "a calculated one from the Alexandria database", "space_group": "P-3", "cell": {"a": 10.524, "c": 4.192}, "sites": [["La", "2d", "1/3", "2/3", 0.2389], ["Au", "1a", 0, 0, 0], ["Au", "6g", 0.1129, 0.407, 0.7368], ["Al", "6g", 0.0548, 0.621, 0.7532], ["Al", "6g", 0.1197, 0.8532, 0.2395]]}}, "values": {"formation_energy_eV_per_atom": -0.58, "energy_above_hull_meV_per_atom": 61, "cohesive_energy_eV_per_atom": 4.15, "band_gap_eV": 0.0, "states_at_fermi_level_per_eV_per_atom": 0.33, "unenhanced_sommerfeld_coefficient_mJ_per_K2_per_mol_of_atoms": 0.78, "density_g_per_cm3": 8.33, "volume_Å3_per_atom": 18.81, "magnetic_order": "none", "formation_energy_with_spin_orbit_eV_per_atom": -0.618, "band_gap_with_spin_orbit_eV": 0.0, "states_at_fermi_level_with_spin_orbit_per_eV_per_atom": 0.32, "dimensions_of_bonding": 3, "is_polar": false, "nearest_neighbours_Å": {"Au–Al": 2.58, "La–Au": 3.28}, "neighbours": {"La": "6 Au (3 at 3.28 and 3 at 3.30 Å) and 12 Al at 3.38 to 3.66 Å", "Au1": "6 Al at 2.61 Å", "Au2": "7 Al at 2.58 to 2.68 Å and 2 La at 3.28 and 3.30 Å", "Al1": "4 Au at 2.59 to 2.67 Å, 5 Al at 2.87 to 3.07 Å and 3 La (1 at 3.38, 1 at 3.46 and 1 at 3.66 Å)", "Al2": "4 Au (1 at 2.58, 1 at 2.61 and 2 at 2.68 Å), 7 Al at 2.87 to 3.29 Å and 1 La at 3.62 Å"}, "shortest_distances_of_other_pairs_Å": {"Au–Au": 3.97}, "lowest_mixture_of_other_formulas": [{"formula": "La4Au9Al13", "space_group": "P-6m2", "share_of_atoms": 0.55, "formation_energy_eV_per_atom": -0.749, "structure_is_by_analogy": true}, {"formula": "AuAl2", "space_group": "Fm-3m", "share_of_atoms": 0.397, "formation_energy_eV_per_atom": -0.483, "structure_is_from": "the Materials Project"}, {"formula": "LaAuAl3", "space_group": "I4mm", "share_of_atoms": 0.053, "formation_energy_eV_per_atom": -0.721, "structure_is_from": "the Materials Project"}], "energy_above_that_mixture_meV_per_atom": 61}, "notes_on_the_results": {"notes": ["No lower state came from starting with parallel spins."]}, "run_times": {"relaxation_and_ground_state": ["The learned potential PET-MAD, first guess at the structure, which DFT may not use (21 atoms): 14 s on 4 vCPUs (Intel Xeon).", "Our DFT code, r²SCAN single point, 2 runs (21 atoms): 16 s (24 k-points, spin-polarised) and 25 s (84 k-points, light settings) on 4 vCPUs (Intel Xeon).", "Our DFT code, r²SCAN single point, 3 runs (21 atoms): from 9 s (84 k-points, spin-polarised, light settings) to 28 s (300 k-points) on 16 vCPUs, summing to 57 s.", "Our DFT code, r²SCAN relaxation (21 atoms, 84 k-points, 4 steps): 9 s on 16 vCPUs (AMD EPYC).", "Our DFT code, r²SCAN single point with band energies (21 atoms, 144 k-points, bands at 116 k-points): 22 s on 16 vCPUs (Intel Xeon).", "Our DFT code, r²SCAN single point with density of states (21 atoms, 81 k-points, 648-point k-mesh for the density of states): 17 s on 16 vCPUs (Intel Xeon).", "Our DFT code, r²SCAN+SOC single point with density of states (21 atoms, 81 k-points, 648-point k-mesh for the density of states): 41 s on 16 vCPUs (AMD EPYC).", "Together these used 43 vCPU-minutes."]}}